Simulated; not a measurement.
{"formula": "TaNi2Pt", "space_group": "I-4m2", "property": "Bader charges", "method": {"name": "r²SCAN, with Bader's analysis of the density", "program": "our DFT code", "known_error": "In our tests on over 100 crystals, our DFT code's and VASP's mean charges of an element differed by 0.01 e in the median, and by about 0.3 e at most, in perchlorates, where our DFT code's match a calculation with all the electrons."}, "notes": ["Sites are numbered by element in the order of the structure's list, and are given only where an element's atoms differ by 0.05 e or more.", "A Bader charge is not an oxidation state: in a salt it's usually smaller, and in an alloy it also counts how the atoms share the space.", "Our own script averages the atoms' charges, and gives any maximum of the density on a bond between two like atoms of a non-metal or metalloid to those atoms.", "Electrons between the atoms, as in an electride, count as an atom's unless the density has a maximum there.", "The values leave out spin–orbit coupling."], "values": {"mean_charges_e": {"Ta": 1.56, "Ni": -0.2, "Pt": -1.15}, "charges_of_unlike_sites_e": {"Ni1": -0.24, "Ni2": -0.17}, "mean_basin_volumes_Å3": {"Ta": 12.2, "Ni": 11.4, "Pt": 18.0}}, "structure": {"cell": {"a": 3.705, "c": 7.745}, "sites": [["Ta", "2a", 0, 0, 0], ["Ni", "2b", 0, 0, 0.5], ["Ni", "2c", 0, 0.5, 0.25], ["Pt", "2d", 0, 0.5, 0.75]], "relaxed_in": "r²SCAN", "starting_structure": "a calculated one from the Alexandria database"}, "ground_state": {"method": "r²SCAN", "program": "our DFT code", "energy_above_hull_meV_per_atom": 0, "magnetic_order": "none"}, "run_times": {"this_property": ["Our DFT code, r²SCAN single point with Bader charges (4 atoms, 3,888 k-points): 36 s on 4 vCPUs (AMD EPYC)."]}}